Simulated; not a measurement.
{"formula": "Ga2TeS2", "space_group": "I4_1md", "property": "point defect", "of": {"defect": "Si on Ga's site"}, "method": {"name": "r²SCAN+rVV10 supercell at one k-point, searched from several starting structures in PBEsol, corrected for its size, and set against HSE06's band edges", "program": "VASP 6.6.1, with our DFT code for the band edges and the permittivity, and pydefect 0.10.1 for the correction", "known_error": "Twenty donors' levels were 0.15 eV from measured ones on average, but the seven deeper than 0.1 eV were 0.4 off and the worst 1.4; formation energies were 0.5 eV off for Schottky and Frenkel pairs, nearly all in halides, and a like calculation of neutral oxygen vacancies was 0.8 eV off."}, "notes": ["Charges from +1 to −1 were calculated, in a supercell of 50 atoms whose images lie 10.1 Å apart. There, at one mean-value k-point, away from Γ, VASP relaxed twelve defect structures with PBEsol, and then, with r²SCAN+rVV10, the best at each charge that the defect held. A relaxation stops, often at its first step in the second functional, once it is predicted to gain under 4 meV more in the first or 8 meV in the second, and that gain is counted. One that runs out of steps may have up to 50 meV left. The size correction (after Kumagai and Oba) uses a static permittivity of 7.4 to 9.1 by axis.", "The remaining notes are on the crystal's structure and ground state.", "The gap in r²SCAN+rVV10 is typically 20 to 30% too narrow, by our tests.", "With spin–orbit coupling a gap in r²SCAN+rVV10 is usually too narrow, so it needn't be nearer the real one than the gap without."], "caution": "Some of these results are doubtful; see the notes after them.", "structure": {"cell": {"a": 7.079, "c": 10.117}, "sites": [["Ga", "8b", 0, 0.2222, 0], ["Te", "4a", 0, 0, 0.5883], ["S", "8b", 0, 0.2579, 0.2248]], "relaxed_in": "r²SCAN+rVV10", "starting_structure": "a calculated one from the Materials Project"}, "values": {"host_band_gap_eV": 3.02, "stable_charges": [1, -1], "further_charges_may_be_stable": true, "transition_levels": [{"charges": "+1/-1", "above_valence_band_eV": 2.24, "below_conduction_band_eV": 0.78}], "formation_energy_with_fermi_level_at_valence_band_top_eV": {"+1": -0.64, "-1": 3.84}, "formation_energy_with_fermi_level_in_mid_gap_eV": 0.87, "growth_for_these_energies": {"favours_the_defect": "most", "chemical_potentials_from_elements_at_0_K_eV": {"Si": -0.13, "Ga": -0.48}, "in_equilibrium_with": ["solid GaTe from the Materials Project", "solid SiS₂ from the Materials Project"]}}, "ground_state": {"method": "r²SCAN+rVV10", "program": "our DFT code", "energy_above_hull_meV_per_atom": 0, "magnetic_order": "none"}, "notes_on_the_results": {"notes": ["Aligned by the mean electrostatic potential, HSE06's valence-band top lies 0.30 eV below r²SCAN+rVV10's, and its conduction-band bottom 0.28 eV above r²SCAN+rVV10's, whose gap is 2.43 eV with the supercell's settings. These values leave out spin–orbit coupling, which narrows the ground state's gap by 0.12 eV. Unless it is said below, a deep level stays put while those edges move, so its depth changes by that edge's shift.", "The level (+1/−1) takes more than one electron at once, but there the charge 0 lies 0.01 eV higher with its electron self-trapped (and its self-interaction taken out), so near that a negative U isn't shown.", "At a charge of +1, it has 3 S at 2.15 to 2.19 Å and 1 Te at 2.51 Å, where Ga had 3 S at 2.29 to 2.34 Å and 1 Te at 2.56 Å. At a charge of −1, it has 3 S at 2.32 Å, where Ga had 3 S at 2.29 to 2.34 Å and 1 Te at 2.56 Å (of which 1 Te is now 3.45 Å away), and one Te atom has moved 1.0 Å away from the defect's site.", "The following capture's numbers are only for information, and aren't settled, since one of its two states is never stable. At a charge of 0 the defect can capture a hole from the valence-band top, which frees 2.25 eV. The atoms then move, by 5.6 amu^½ Å in mass-weighted distance, and give 0.80 eV to phonons, so the emission peaks at 1.45 eV. Of that relaxation, 0.10 eV is the correction for the cell's size, mostly for the ions' polarisation beyond it. The motion and its forces are only those within the cell. By the forces that set off that motion, the phonons' mean energy is 23 meV, and so the Huang–Rhys factor is 34. That makes the band 0.32 eV wide at half its height in the cold, and 0.49 eV at 300 K. The two states' parabolas cross 0.66 eV up, which is the classical barrier to capture without light. Any error in HSE06's gap passes into these energies. This capture is at the level (+1/0), 2.25 eV above the valence-band top and 0.77 eV below the conduction-band bottom. That isn't among the levels above, since the state at a charge of 0 misses being stable by 0.01 eV where it comes nearest. In that state the electron traps itself. 38% of its orbital is on one Ga, with 25% on one Te and 24% in all on three S nearby. The Ga's 3 bonds to S, of 2.26 to 2.40 Å, lengthen by between 0.16 and 0.19 Å, and its bond to Te, of 2.53 Å, lengthens by 0.21 Å. The Ga moves 0.20 Å relative to those neighbours.", "With the Fermi level at the valence-band top, the formation energy is 1.61 eV at a charge of 0. By these runs that charge is never stable.", "With the Fermi level less than 0.64 eV above the valence-band top its energy is below zero, so it would form until it had pushed the Fermi level back.", "Only the nearest neighbours are listed, so longer bonds may be left out. HSE06 often makes so wide a gap too narrow, by a few tenths of an eV or, in the widest, by over 2 eV, so levels may lie further from one edge or both than is given, and one just inside the true gap may be missed. The edges' error also passes into the formation energies of charged states, and of those with a shallow or localised carrier."]}, "run_times": {"this_property": ["Our DFT code, r²SCAN single point, 2 runs (10 atoms): 7 s (75 k-points) and 13 s (144 k-points) on 4 vCPUs.", "Our DFT code, r²SCAN single point with band energies, 3 runs (10 atoms, 75 k-points): from 12 s (bands at 4 k-points) to 16 s (bands at 43 k-points) on 4 vCPUs, summing to 42 s.", "Our DFT code, HSE06 single point with band energies (10 atoms, 75 k-points, bands at 2 k-points): 81 s on 16 vCPUs (AMD EPYC).", "Our DFT code, r²SCAN DFPT Γ-point phonons, permittivity and Born charges with their ground state (10 atoms, 75 k-points, further k-points of its own for the field's response): 33 s on 16 vCPUs (AMD EPYC).", "pydefect, finite-size charge corrections, 19 runs: 2 to 5 s each on 4 vCPUs (AMD EPYC), summing to 55 s.", "Its runs, timed or not, include those on the perfect crystal, and any on an element, but not those behind its hull of competing phases."]}}